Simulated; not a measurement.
{"formula": "La3O3S", "space_group": "R-3", "property": "effective masses", "method": {"name": "r²SCAN without spin–orbit coupling or phonons, as the bare bands' conductivity masses, averaged over each edge's carriers at 300 K", "program": "The DFT code and BoltzTraP2 26.3.1"}, "notes": ["A carrier's mass is the harmonic mean over directions.", "The distance to the next band is the least at one k-point, among the states within 0.1 eV of the edge.", "Coordinates of k are in the reciprocal axes of the conventional cell."], "caution": "Some of these results are doubtful; see the notes after them.", "values": {"electron_mass_mₑ": 1.1, "electron_masses_by_direction_mₑ": {"in the ab plane": 0.99, "along c": 1.3}, "electron_density_of_states_mass_mₑ": 1.3, "effective_density_of_conduction_states_at_300_K_per_cm3": 3.7e+19, "conduction_bottom_at": "zone-boundary point k = (0, 0, 1.5)", "distance_to_the_next_conduction_band_eV": 0.04, "hole_mass_mₑ": 4.1, "hole_masses_by_direction_mₑ": {"in the ab plane": 4.5, "along c": 3.4}, "hole_density_of_states_mass_mₑ": 9.5, "effective_density_of_valence_states_at_300_K_per_cm3": 7.3e+20, "valence_top_at": "near k = (0.33, −0.03, 1.44)", "distance_to_the_next_valence_band_eV": "over 3"}, "structure": {"cell": {"a": 7.016, "c": 20.788}, "sites": [["La", "18f", 0.0003, 0.3334, 0.26], ["O", "18f", 0.0007, 0.6684, 0.6235], ["S", "6c", 0, 0, 0.1667]], "relaxed_in": "r²SCAN", "starting_structure": "a calculated one from the Alexandria database"}, "ground_state": {"method": "r²SCAN", "program": "dft", "energy_above_hull_meV_per_atom": 20, "magnetic_order": "none"}, "notes_on_the_results": {"notes": ["Holes, whose edge lies at a point near k = (0.33, −0.03, 1.44): 4.48 mₑ in the ab plane and 3.43 along c, with a harmonic mean of 4.07. Their density-of-states mass, with all bands and valleys, is 9.48 mₑ. At the edge's own wavevector, the next band lies 3.37 eV lower. Among the states within 0.1 eV of the edge, that vertical distance falls to about 3.24 eV.", "The gap of these bands, 0.41 eV, is well under HSE06's with spin–orbit coupling, 0.89, so their edges may be other states than the real ones, or have other shapes.", "The remaining notes are on the crystal's structure and ground state.", "In r²SCAN, a gap as narrow as this crystal's is often half the real one, or less."], "on_the_method": {"known_error": "We have no test on bands as narrow as its holes', whose masses depend strongly on the functional, and whose real carriers often hop as small polarons."}}, "run_times": {"this_property": ["r²SCAN single point with band energies, 6 runs (14 atoms, 98 k-points): from 9 s (bands at 36 k-points) to 44 s (bands at 274 k-points) on 16 vCPUs (AMD EPYC), summing to 2.5 min.", "r²SCAN single point with band energies (14 atoms, 98 k-points, bands at 1 k-point): 16 s on 4 vCPUs (AMD EPYC).", "BoltzTraP2, band interpolation and Boltzmann transport (14 atoms, 4 bands, 560 irreducible k-points): 14 s on 4 vCPUs (AMD EPYC).", "Together these used 41 vCPU-minutes."]}}